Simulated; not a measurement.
{"formula": "KCrSn2Cl8", "space_group": "P-1", "property": "relaxed structure and formation energy", "method": {"name": "r²SCAN+U+rVV10 (U = 1 eV on Cr)", "program": "dft", "known_error": "On oxides and halides with a U in our tests, it missed measured formation enthalpies by 0.03 eV per atom and volumes by 2% on average. Its competing phases and elements may have used any of our builds. Put on one zero, their energies agreed within 0.13 meV per atom in nine of ten, but about one magnetic run in fifty ended in another state."}, "notes": ["A learned potential took the relaxation's first steps, and DFT finished it. No distortion of lower symmetry was looked for, except any that an order of spins or orbitals brings, so the crystal may be unstable against one.", "The values with spin–orbit coupling rest on a further run, with no atom moved and the spins started along c. All the others leave it out.", "The hull is built from a list of measured and predicted phases of these elements, in the same method. Most of those were relaxed by a learned potential and then loosely by DFT, which in a few left the potential's cell as it was.", "The energies of the metals with a U, and of O₂, F₂ and Cl₂, each have a shift that is fitted to measured formation enthalpies.", "A label such as Cl1 counts that element's sites, in the structure's order.", "The formation energy is relative to bcc K, Cr's fitted energy, grey Sn and Cl₂'s fitted energy.", "Our list of phases has no other structure of this formula, so none was compared.", "In our tests on five chlorides and bromides, the gap in r²SCAN with a U was up to 1.5 eV too narrow.", "r²SCAN+U+rVV10 can choose the wrong magnetic order, or give one to a crystal that really has none."], "caution": "Some of these results are doubtful; see the notes after them.", "structure": {"cell": {"a": 6.385, "b": 6.483, "c": 8.133, "alpha": 88.26, "beta": 71.7, "gamma": 97.18}, "sites": [["K", "1a", 0, 0, 0], ["Cr", "1b", 0, 0, 0.5], ["Sn", "2i", 0.3577, 0.4587, 0.2742], ["Cl", "2i", 0.0994, 0.7046, 0.6128], ["Cl", "2i", 0.2176, 0.2094, 0.6326], ["Cl", "2i", 0.2536, 0.5638, 0.0011], ["Cl", "2i", 0.317, 0.0404, 0.2413]], "relaxed_in": "r²SCAN+U+rVV10 (U = 1 eV on Cr)", "before_relaxation": {"source": "a calculated one from the Alexandria database", "space_group": "P-1", "cell": {"a": 6.208, "b": 7.382, "c": 8.521, "alpha": 75.67, "beta": 74.77, "gamma": 86.99}, "sites": [["K", "1a", 0, 0, 0], ["Cr", "1b", 0, 0, 0.5], ["Sn", "2i", 0.4551, 0.3897, 0.2706], ["Cl", "2i", 0.1811, 0.7149, 0.5862], ["Cl", "2i", 0.2042, 0.1618, 0.6177], ["Cl", "2i", 0.2552, 0.6245, 0.012], ["Cl", "2i", 0.289, 0.0771, 0.2434]]}}, "values": {"formation_energy_eV_per_atom": -1.405, "energy_above_hull_meV_per_atom": 34, "band_gap_eV": 2.1, "gap_is_direct": false, "least_direct_gap_eV": 2.15, "density_g_per_cm3": 3.21, "volume_Å3_per_atom": 26.35, "magnetic_order": "ferromagnetic", "kind_of_order_is_decided_in_this_method": false, "net_moment_μB_per_formula_unit": 3.0, "formation_energy_with_spin_orbit_eV_per_atom": -1.4, "band_gap_with_spin_orbit_eV": 2.1, "dimensions_of_bonding": 3, "is_polar": false, "nearest_neighbours_Å": {"Cr–Cl": 2.34, "Sn–Cl": 2.61, "K–Cl": 3.06}, "neighbours": {"K": "10 Cl at 3.06 to 3.81 Å [2 more Cl at 4.23 Å]", "Cr": "6 Cl (4 at 2.34 and 2 at 2.40 Å) [CrCl₆ octahedron, angles 86 to 94°]", "Sn": "6 Cl at 2.61 to 3.30 Å [1 more Cl at 3.53 Å]", "Cl1": "1 Cr at 2.34 Å, 2 Sn at 2.82 and 3.30 Å and 1 K at 3.66 Å", "Cl2": "1 Cr at 2.34 Å, 1 K at 3.06 Å and 1 Sn at 3.10 Å", "Cl3": "2 Sn at 2.61 and 2.80 Å (103° apart) and 2 K at 3.43 and 3.81 Å", "Cl4": "1 Cr at 2.40 Å, 1 Sn at 2.72 Å (Cr–Cl–Sn 88°) and 1 K at 3.23 Å"}, "shortest_distances_of_other_pairs_Å": {"Cr–Sn": 3.57}, "lowest_mixture_of_other_formulas": [{"formula": "KSn2Cl5", "space_group": "I4/mcm", "share_of_atoms": 0.667, "formation_energy_eV_per_atom": -1.444, "structure_is_from": "the Materials Project"}, {"formula": "CrCl3", "space_group": "R-3", "share_of_atoms": 0.333, "formation_energy_eV_per_atom": -1.428, "structure_is_from": "the Materials Project"}], "energy_above_that_mixture_meV_per_atom": 34}, "notes_on_the_results": {"notes": ["The lowest orders that were compared lie within 1 meV per magnetic atom of each other, so in this method the crystal would order only below about 10 K, if at all, unless other pairs of spins couple more strongly.", "The crystal's relaxation moved far from the starting structure.", "Through its 6 Cl, Cr shares faces with 2 Sn, and corners with 2 Sn. Through its 6 Cl, Sn shares a face with 1 Cr, edges with 2 Sn, and a corner with 1 Cr. That count leaves out K.", "The magnetic order is undecided, since the lowest states are too close to rank with confidence.", "The gap depends on the order: in r²SCAN+U+rVV10 and on the same k-points, another state, with opposed spins and no net moment, has a gap that is 0.07 eV wider.", "Occupations of the d shells' natural orbitals, out of 1 for each spin, with U = 1 eV on Cr: Cr, majority 0.99 × 2, 0.98, 0.39, 0.36 and minority 0.27, 0.24, 0.09, 0.08, 0.07.", "The band gap runs from the top of the valence bands at the zone-boundary point k = (0, 0.5, 0.5) in the minority spin to the bottom of the conduction bands at a point near k = (0.34, 0, 0.32) in the other. The least direct gap within one spin lies at a point near k = (0.43, 0.35, 0.42). Here k is in the reciprocal axes of the conventional cell."]}, "run_times": {"relaxation_and_ground_state": ["The learned potential PET-OMat, first guess at the structure, which DFT may not use (12 atoms): 8 s on 4 vCPUs (Intel Xeon).", "r²SCAN+U+rVV10 single point, 15 runs (spin-polarised): from 10 s (24 atoms, 12 k-points, light settings) to 43 s (24 atoms, 72 k-points) on 16 vCPUs (Intel Xeon), summing to 3.9 min.", "r²SCAN+U+rVV10 single point, 8 runs (12 atoms, light settings): from 15 s (18 k-points) to 22 s (24 k-points, spin-polarised) on 4 vCPUs (Intel Xeon), summing to 2.5 min.", "r²SCAN+U+rVV10 relaxation, 2 runs (12 atoms, 36 k-points, spin-polarised): 21 s (7 steps) and 45 s (13 steps) on 16 vCPUs (Intel Xeon).", "r²SCAN+U+rVV10 single point with band energies, 4 runs (12 atoms, spin-polarised): from 20 s (18 k-points, bands at 19 k-points) to 55 s (144 k-points, bands at 60 k-points) on 16 vCPUs (Intel Xeon), summing to 2.4 min.", "r²SCAN+U+rVV10+SOC single point with band energies (12 atoms, 18 k-points, bands at 19 k-points): 22 s on 16 vCPUs (Intel Xeon).", "Together these used 2.2 vCPU-hours."]}}